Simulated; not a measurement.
{"subject": "A step of wet etching: the Ge–H bond of Ge(GeH₃)₂(SiH₃)–H, attacked in water by H₂O₂, as an oxidant, with 3 further water molecules", "context": "The cluster is a free molecule that stands for one site of SiGe, with no lattice to hold it. The etchant is met in peroxide baths. Clusters and etchants are crossed systematically, so this needn't be a workable etch, and one step's rate isn't a film's etch rate.", "cluster_smiles": "[SiH3][Ge:1]([GeH3])([GeH3])[H:2]", "etchant_smiles": "[OH:3][OH:4]", "numbered_atoms": "1 is the centre, 2 leaves it, and 3 or an atom like it attacks, and parts from 4. Protons on N, O, S and halogens are free to move, so the names are of the starting forms.", "total_charge": 0, "method": {"search": "A learned potential (OrbMol-v2), with a correction for the solvent that we fitted to DFT, searched at random for the complexes, intermediates and saddles, with protons passing directly or by way of the other molecules. It kept only paths on which the named etchant breaks the named bond, though a water may bind the centre too, and which leave the cluster's other bonds whole. So an attack by another of the molecules, on another bond or on a capping group may be faster. Most of that search ran on a quicker network that we taught to copy the potential, which then refined the lowest. All structures are closed shells, so no path by way of radicals, or of the solid's own electrons and holes, was searched.", "structures_and_vibrations": "B3LYP-D4 in PySCF, in a C-PCM continuum of water with SMD's radii (but at least 2 Å for metals), then converged the lowest candidates, followed each saddle downhill to both its ends by relaxations in short steps, and gave the vibrations, by differences of its forces. Its basis is def2-SVP on H to F, and def2-TZVP on heavier atoms without the main groups' f functions, with diffuse functions on N, chalcogens and halogens. Every structure, vibration and energy here is from DFT or beyond. ", "energies": "Final energies are single points by PySCF, in the def2-TZVPD basis with density fitting, in SMD's continuum of water at 25 °C, with SMD18's radii for Br and I and at least 2 Å for each metal. Elements past Kr have def2's scalar-relativistic core potentials, and there is no other relativity, no spin–orbit coupling and no counterpoise correction. The second continuum is C-PCM, with 1.2 times the van der Waals radii (1.32 Å for H, and at least 2.4 Å for metals) and no surface tensions. The values in a vacuum are on the same structures. There most ions with two or more negative charges don't bind their last electrons, which only the basis holds in. CCSD(T) is a composite estimate of its basis limit in a vacuum, with ωB97M-V's solvation energy added: Hartree–Fock in quadruple zeta, MP2's correlation extrapolated from triple and quadruple zeta (both by PySCF), and Psi4's DLPNO-CCSD(T) less its local MP2 in triple zeta, with its normal cut-offs, but for a tight one on pairs and looser ones on triples. The bases are jun-cc-pV(n+d)Z for H, B to F and Al to Cl, cc-pwCVnZ for the d block, and aug-cc-pwCVnZ less its highest diffuse shell for the heavier p block, with core potentials from Cu on. The d block's outer cores and the heavier p block's d shells are correlated, and other cores are frozen. On 14 small reactions of ours, the local approximation was 0.014 eV (0.6% of their mean size) from canonical CCSD(T) on average, and at most 0.04 eV (3%), and bound every complex a little too weakly.", "charges_and_bond_orders": "Charges, Wiberg's bond orders (both in intrinsic atomic orbitals) and frontier levels are ωB97M-V's in SMD. Atoms are numbered by their lines in that point's own structure, and angles are in degrees.", "free_energies": "A free energy adds to each method's energy the zero-point and thermal terms of a rigid rotor and harmonic oscillator, with Grimme's free-rotor entropy for soft modes, at 1 mol/L. Each state is the lowest arrangement that was found for it, with no symmetry number or entropy of conformers, so values are for one bond. Changes of conformer and of hydrogen bonds, the moves of protons away from an intermediate's centre or within the reactants' and products' complexes, and a metal's uptake of water are all taken to be fast.", "barriers_and_rates": "The barrier is the largest rise in free energy along the path, from the separate reactants, their complex, or any intermediate that is reached before that rise's top. B3LYP-D4, with estimated thermal terms, judges which minima off the path are so reached. But where such a minimum seemed deep enough to raise the barrier, and its way in lay within about 30 kJ/mol of that top, ωB97M-V at 25 °C settles it for all methods. Every method's barrier is along the path that is lowest by ωB97M-V, which needn't be its own lowest. Rates are Eyring's, with no tunnelling or recrossing. The continuum is that of pure water at 25 °C at every temperature, which is a rough stand-in for a hot or concentrated bath, and its own entropy is counted in the energy. Bringing molecules together costs a gas's entropy here, so a barrier from the separate reactants probably grows too fast with temperature, by roughly 15 kJ/mol in 100 K, and these rates give no reliable activation energy."}, "known_errors": "These calculations missed their check against measurements, in every method. On 31 measured rates of molecules in water, ωB97M-V's barriers are 13 kJ/mol (17%) off on average, which is over a hundredfold in rate. It orders 49 of 53 clearly different pairs of molecules' rates rightly, but its differences are about as far off as the measured ones are large. Against 19 etch rates of Si, Ge and their compounds, each taken as one site's barrier, it's 27 kJ/mol (30%) off, and orders only 16 of 21 clear pairs rightly, so it doesn't predict selectivities. Its 22 activation energies are 30 kJ/mol (51%) too low on average. No molecule tested an oxidation, fluoride's attack on Si, or any bond of Si or Ge but Si–O, and nothing tested HfO₂, ZrO₂, a low-k film or any III–V compound but AlN. For bonds of Ge, ωB97M-V rightly makes SiGe slower than Si in TMAH, but with a barrier 40 kJ/mol (46%) too high. That of Ge in H₂O₂ is 57 (83%) too high, which wrongly makes it slower than Si there, though it really etches far faster. In our oxidations by peroxides, ωB97M-V is on average 14 kJ/mol (about 12% of the barrier) above CCSD(T) at 100 highest saddles whose O–O is over 1.7 Å, by up to 49, but on average level with it at 292 shorter ones. So a barrier with a long O–O is probably too high, and its choice between two mechanisms with unlike O–O lengths is unreliable. The products' complex is the lowest oxidised form that was found, which may lie further steps beyond the last saddle. In our own tests, three new searches in place of the one, with an earlier and less thorough way of following them up, moved 102 barriers by 4 kJ/mol (6%) on average, 13 of them by over 10, and by at most 26. Converging and vibrating the structures again in a triple-zeta basis on every atom moved 21 smaller cases' barriers by 1.2 kJ/mol (1.4%) on average, and by at most 4. The forces leave out the grid's response. Adding it, on a finer grid, moved 34 structures' free energies by 0.3 kJ/mol on average (0.4% of a typical barrier), and by at most 3.", "separate_reactants": {"about": "The zero of every level is the cluster alone at 1 mol/L, and the etchant together with its waters at 1 mol/L, each in the continuum.", "cluster": {"centre": "Ge2", "centre's_charge": -0.03, "centre's_neighbours": [{"atoms": "Ge2–H8", "group": "H, which leaves", "length_ang": 1.548, "bond_order": 0.96, "charge": -0.06}, {"atoms": "Ge2–Si1", "group": "SiH₃", "length_ang": 2.389, "bond_order": 1.0, "charge": 0.44, "angle_from_the_leaving_atom": 109}, {"atoms": "Ge2–Ge3", "group": "GeH₃", "length_ang": 2.439, "bond_order": 0.99, "charge": 0.28, "angle_from_the_leaving_atom": 109}, {"atoms": "Ge2–Ge4", "group": "GeH₃", "length_ang": 2.439, "bond_order": 0.99, "charge": 0.28, "angle_from_the_leaving_atom": 109}], "highest_filled_eV": -9.323, "lowest_empty_eV": 1.135}, "etchant_with_its_waters": {"molecules": "H₂O₂ + 3 H₂O", "highest_filled_eV": -10.452}}, "mechanism": "oxidation in one step", "lowest_path_found": [{"point": "the reactants' complex", "molecules": "Ge₃SiH₁₀ + H₂O₂ + 3 H₂O", "free_energy_at_25_C_kJ_per_mol": {"ωB97M-V": 26.3, "PBE0-D3(BJ)": 25.2, "r²SCAN-D4": 26.6, "LC-ωPBE-D3(BJ)": 24.8, "ωB97M-V in C-PCM": 45.5}, "energy_without_thermal_terms_by_ωB97M-V_kJ_per_mol": -27.0, "centre": "Ge2", "centre's_charge": -0.04, "centre's_neighbours": [{"atoms": "Ge2–H5", "group": "H, which leaves", "length_ang": 1.544, "bond_order": 0.96, "charge": -0.06}, {"atoms": "Ge2–Si1", "group": "SiH₃", "length_ang": 2.39, "bond_order": 0.99, "charge": 0.45, "angle_from_the_leaving_atom": 109}, {"atoms": "Ge2–Ge3", "group": "GeH₃", "length_ang": 2.439, "bond_order": 0.99, "charge": 0.28, "angle_from_the_leaving_atom": 109}, {"atoms": "Ge2–Ge4", "group": "GeH₃", "length_ang": 2.44, "bond_order": 0.99, "charge": 0.28, "angle_from_the_leaving_atom": 109}]}, {"point": "saddle 1", "what": "Between the two ends of its descents, Ge2–O7 forms, H5–O7 forms, Ge2–H5 breaks, O6–O7 breaks, H21 moves from O7 to O9, H23 moves from O8 to O6, H25 moves from O9 to O10 and H27 moves from O10 to O8.", "unstable_mode_per_cm": "851i", "that_mode_mostly_changes": ["H5–O7", "Ge2–H5"], "free_energy_at_25_C_kJ_per_mol": {"ωB97M-V": 156.5, "PBE0-D3(BJ)": 120.6, "r²SCAN-D4": 82.9, "LC-ωPBE-D3(BJ)": 178.1, "ωB97M-V in C-PCM": 168.4}, "energy_without_thermal_terms_by_ωB97M-V_kJ_per_mol": 111.3, "centre": "Ge2", "centre's_charge": 0.01, "centre's_neighbours": [{"atoms": "Ge2–H5", "group": "H, which leaves", "length_ang": 1.668, "bond_order": 0.62, "charge": 0.06}, {"atoms": "Ge2–Si1", "group": "SiH₃", "length_ang": 2.395, "bond_order": 0.98, "charge": 0.47, "angle_from_the_leaving_atom": 103}, {"atoms": "Ge2–Ge3", "group": "GeH₃", "length_ang": 2.442, "bond_order": 0.98, "charge": 0.29, "angle_from_the_leaving_atom": 105}, {"atoms": "Ge2–Ge4", "group": "GeH₃", "length_ang": 2.44, "bond_order": 0.98, "charge": 0.3, "angle_from_the_leaving_atom": 105}, {"atoms": "Ge2–O7", "group": "OH(O)", "length_ang": 2.959, "bond_order": 0.12, "charge": -0.47, "hydrogen_bonds_accepted": 0, "angle_from_the_leaving_atom": 9}], "other_changing_bonds": [{"atoms": "H5–O7", "length_ang": 1.333, "bond_order": 0.31}, {"atoms": "O6–O7", "length_ang": 1.775, "bond_order": 0.65}]}, {"point": "the products' complex", "molecules": "Ge₃SiH₁₀O + 4 H₂O", "free_energy_at_25_C_kJ_per_mol": {"ωB97M-V": -329.2, "PBE0-D3(BJ)": -330.1, "r²SCAN-D4": -329.9, "LC-ωPBE-D3(BJ)": -330.8, "ωB97M-V in C-PCM": -321.1}, "energy_without_thermal_terms_by_ωB97M-V_kJ_per_mol": -390.0, "centre": "Ge2", "centre's_charge": 0.4, "centre's_neighbours": [{"atoms": "Ge2–H5", "group": "H(O), which leaves", "length_ang": 2.934, "bond_order": 0, "charge": 0.38}, {"atoms": "Ge2–Si1", "group": "SiH₃", "length_ang": 2.395, "bond_order": 0.97, "charge": 0.44}, {"atoms": "Ge2–Ge3", "group": "GeH₃", "length_ang": 2.447, "bond_order": 0.96, "charge": 0.27}, {"atoms": "Ge2–Ge4", "group": "GeH₃", "length_ang": 2.45, "bond_order": 0.95, "charge": 0.25}, {"atoms": "Ge2–O6", "group": "OH", "length_ang": 1.85, "bond_order": 0.73, "charge": -0.85, "hydrogen_bonds_accepted": 0}]}], "barrier": {"at_25_C_kJ_per_mol": {"ωB97M-V": 156.5, "PBE0-D3(BJ)": 120.6, "r²SCAN-D4": 82.9, "LC-ωPBE-D3(BJ)": 178.1, "ωB97M-V in C-PCM": 168.4}, "range_over_the_methods_kJ_per_mol": 95.2, "that_range_as_percent_of_ωB97M-V's_barrier": 61, "by_ωB97M-V_it_runs": "from the separate reactants to saddle 1", "its_parts_by_ωB97M-V_kJ_per_mol": {"energy_in_a_vacuum": 76.7, "the_continuum": 34.6, "zero_point_energy": -6.1, "thermal_enthalpy": 1.8, "minus_T_times_entropy": 49.5}, "the_same_rise_by_the_structures'_B3LYP-D4_kJ_per_mol": 112.6}, "rates": [{"celsius": 25, "barrier_by_ωB97M-V_kJ_per_mol": 156.5, "log10_of_the_rate_per_second_with_1_mol_per_L_of_etchant": {"ωB97M-V": -14.6, "PBE0-D3(BJ)": -8.3, "r²SCAN-D4": -1.7, "LC-ωPBE-D3(BJ)": -18.4, "ωB97M-V in C-PCM": -16.7}, "log10_of_the_dilute_rate_constant_from_the_separate_reactants_by_ωB97M-V_L_per_mol_s": -14.6}, {"celsius": 80, "barrier_by_ωB97M-V_kJ_per_mol": 166.3, "log10_of_the_rate_per_second_with_1_mol_per_L_of_etchant": {"ωB97M-V": -11.7, "PBE0-D3(BJ)": -6.4, "r²SCAN-D4": -0.9, "LC-ωPBE-D3(BJ)": -14.9, "ωB97M-V in C-PCM": -13.5}}], "net_reaction": {"about": "That bond's reaction with the neutral reagent, between separate molecules in the continuum with no explicit water, each at 1 mol/L but for water, which is pure. The path's own products may differ from these, as by taking up water. Against eight measured equilibria, ωB97M-V's net reactions are 28 kJ/mol (109%) too favourable for the four in which HF replaces a borate's OH, and 6 (47%) off on average for the rest.", "smiles": "OO + [SiH3][GeH]([GeH3])[GeH3] >> O + [OH][Ge]([SiH3])([GeH3])[GeH3]", "free_energy_at_25_C_kJ_per_mol": {"ωB97M-V": -345.9, "PBE0-D3(BJ)": -341.3, "r²SCAN-D4": -343.0, "LC-ωPBE-D3(BJ)": -345.7, "CCSD(T)": -355.1, "ωB97M-V in C-PCM": -338.1}, "energy_without_thermal_terms_by_ωB97M-V_kJ_per_mol": -361.6}, "starts_in_the_search": 8643, "doubts": ["Some of these results are doubtful; see the notes after them."], "series": ["Ge–H, with SiH₃ or GeH₃ on the centre, in which what changes is the number of GeH₃ groups on the centre", "Ge(GeH₃)₂(SiH₃)–H with each etchant"], "structures_ang": {"the separate cluster": ["Si -0.802 1.005 1.896", "Ge -0.627 -0.116 -0.207", "Ge 0.534 1.290 -1.828", "Ge 0.560 -2.231 0.048", "H -1.515 0.162 2.893", "H -1.540 2.289 1.757", "H 0.556 1.301 2.423", "H -2.052 -0.408 -0.736", "H 0.637 0.581 -3.195", "H 1.963 1.597 -1.334", "H -0.204 2.631 -2.033", "H -0.168 -3.163 1.040", "H 0.675 -2.961 -1.307", "H 1.985 -1.978 0.582"], "the reactants' complex": ["Si -3.351 0.516 -1.547", "Ge -1.343 0.513 -0.252", "Ge -0.606 2.799 0.177", "Ge -1.711 -0.640 1.866", "H -0.245 -0.232 -1.042", "O 3.191 -1.529 -1.847", "O 1.894 -2.161 -1.884", "O 2.512 0.983 -1.148", "O 1.455 -2.442 0.808", "O 2.058 0.215 1.430", "H -3.147 1.195 -2.855", "H -3.821 -0.871 -1.811", "H -4.423 1.237 -0.810", "H 0.487 2.828 1.265", "H -0.040 3.454 -1.101", "H -1.794 3.653 0.669", "H -1.598 -2.172 1.690", "H -3.117 -0.323 2.418", "H -0.671 -0.202 2.918", "H 2.962 -0.576 -1.653", "H 1.708 -2.330 -0.925", "H 2.307 0.783 -0.198", "H 1.650 1.186 -1.544", "H 0.549 -2.710 1.039", "H 2.028 -3.091 1.247", "H 1.266 0.641 1.796", "H 1.800 -0.724 1.293"], "saddle 1": ["Si -0.720 -3.290 1.855", "Ge 0.452 -1.366 1.042", "Ge 1.341 -1.602 -1.220", "Ge 2.085 -0.425 2.590", "H -0.755 -0.220 0.925", "O -2.332 2.368 0.242", "O -1.385 0.917 0.627", "O -2.337 1.948 -2.422", "O 0.838 2.123 -0.207", "O 0.346 1.766 -2.863", "H -1.776 -3.692 0.891", "H -1.348 -2.992 3.168", "H 0.237 -4.415 2.020", "H 0.216 -1.432 -2.261", "H 2.420 -0.532 -1.471", "H 1.972 -2.999 -1.390", "H 3.186 -1.465 2.879", "H 2.733 0.822 1.954", "H 1.412 -0.024 3.917", "H -3.152 2.053 0.660", "H -0.536 1.383 0.340", "H -2.756 2.708 -2.852", "H -2.396 2.132 -1.445", "H 1.596 1.592 0.083", "H 0.772 1.980 -1.186", "H 0.527 0.844 -3.102", "H -0.641 1.818 -2.773"], "the products' complex": ["Si -2.939 1.781 0.817", "Ge -0.880 1.208 -0.265", "Ge 0.144 3.004 -1.573", "Ge -1.024 -0.855 -1.579", "H -0.193 -0.500 2.020", "O 0.246 0.895 1.169", "O -0.424 -1.350 2.486", "O 2.733 0.536 0.094", "O 0.622 -3.269 0.857", "O 2.841 -2.160 -0.289", "H -3.369 0.665 1.700", "H -2.774 3.007 1.639", "H -3.989 2.019 -0.207", "H 0.331 4.273 -0.716", "H 1.528 2.544 -2.080", "H -0.736 3.348 -2.791", "H -1.875 -0.602 -2.842", "H -1.678 -1.996 -0.772", "H 0.382 -1.306 -2.019", "H 0.206 -2.590 1.449", "H -1.393 -1.373 2.496", "H 2.647 0.944 -0.782", "H 1.170 0.762 0.835", "H -0.026 -3.403 0.148", "H 2.048 -2.576 0.137", "H 2.795 -0.439 -0.077", "H 3.605 -2.567 0.147"]}, "notes_on_the_results": {"doubts": ["The structures' own method gives a barrier 44 kJ/mol lower, so ωB97M-V's own saddle may lie elsewhere."]}, "run_times": ["search by a learned potential (OrbMol-v2) plus a model of solvation (27 atoms): 902 s on 32 vCPUs (AMD EPYC).", "convergence of saddles, with the descents to their ends, by B3LYP-D4 in C-PCM water, in PySCF (27 atoms): 1,071 s on 8 vCPUs (AMD EPYC).", "relaxation of the lowest candidates by B3LYP-D4 in C-PCM water, in PySCF, 3 runs (15 to 27 atoms): 194 to 537 s each on 8 vCPUs (AMD EPYC, Intel Xeon).", "vibrations by B3LYP-D4 in C-PCM water, in PySCF, 3 runs (27 atoms): 705 to 851 s each on 32 vCPUs (AMD EPYC).", "search by a learned potential (OrbMol-v2) plus a model of solvation, 3 runs (13 to 15 atoms): 20 to 121 s each on 16 vCPUs (AMD EPYC).", "relaxation of the lowest candidates by B3LYP-D4 in C-PCM water, in PySCF, 4 runs (3 to 14 atoms): 17 to 130 s each on 4 vCPUs (AMD EPYC).", "vibrations by B3LYP-D4 in C-PCM water, in PySCF, 2 runs (14 to 15 atoms): 206 to 209 s each on 16 vCPUs (AMD EPYC, Intel Xeon).", "vibrations by B3LYP-D4 in C-PCM water, in PySCF, 3 runs (3 to 13 atoms): 7 to 184 s each on 4 vCPUs (AMD EPYC, Intel Xeon).", "search by a learned potential (OrbMol-v2) plus a model of solvation, 2 runs (3 to 4 atoms): 10 to 60 s each on 4 vCPUs (AMD EPYC).", "def2-TZVPD single points in PySCF, in four functionals in SMD water, and in ωB97M-V also in C-PCM and a vacuum, 8 runs (3 to 27 atoms): 18 to 1,261 s each on 4 vCPUs (AMD EPYC, Intel Xeon)."]}